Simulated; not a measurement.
{"formula": "Ba2GeSi3O10", "space_group": "P2_1", "property": "large polarons", "method": {"name": "r²SCAN, by Fröhlich's model and Feynman's solution of it, from the band masses, the Born charges and the vibrations at Γ", "program": "dft", "known_error": "In our tests on six simple semiconductors and halides, the electrons' coupling lay within 20% of the value that follows from measurements in five (listed by Devreese, arXiv:cond-mat/0004497) and was half of it in CuCl (whose measured phonon we took from memory), and holes, edges of d or f bands and compounds of Pb, Bi or Po weren't tested."}, "notes": ["Masses are in electron masses, at the polar phonons' energy from each band edge, and α is the Fröhlich coupling. The model leaves out short-range forces, which can trap a carrier whatever its α.", "Here k is in the reciprocal vectors of the cell that is given.", "The remaining notes are on the crystal's structure and ground state.", "The gap in r²SCAN is typically 20 to 30% too narrow, by our tests."], "structure": {"cell": {"a": 4.652, "b": 13.674, "c": 7.772, "beta": 90.14}, "sites": [["Ba", "2a", 0.0354, 0, 0.0022], ["Ba", "2a", 0.4606, 0.9133, 0.4984], ["Ge", "2a", 0.3893, 0.6405, 0.2963], ["Si", "2a", 0.1136, 0.277, 0.8048], ["Si", "2a", 0.1163, 0.2742, 0.204], ["Si", "2a", 0.3828, 0.641, 0.7064], ["O", "2a", 0.0064, 0.8693, 0.7071], ["O", "2a", 0.0238, 0.8714, 0.2782], ["O", "2a", 0.0751, 0.6759, 0.1862], ["O", "2a", 0.0935, 0.6781, 0.8073], ["O", "2a", 0.2105, 0.2987, 0.0046], ["O", "2a", 0.2808, 0.6159, 0.5088], ["O", "2a", 0.407, 0.237, 0.3045], ["O", "2a", 0.4041, 0.248, 0.6961], ["O", "2a", 0.4826, 0.0355, 0.7904], ["O", "2a", 0.493, 0.0454, 0.2066]], "relaxed_in": "r²SCAN", "starting_structure": "a calculated one from the Materials Project"}, "values": {"electron_frohlich_coupling": 3.29, "electron_polaron_binding_meV": 158, "electron_polaron_mass_m_e": 1.1, "hole_frohlich_coupling": null, "hole_polaron_binding_meV": null, "hole_polaron_mass_m_e": null, "mean_longitudinal_polar_phonon_meV": 46}, "ground_state": {"method": "r²SCAN", "program": "dft", "energy_above_hull_meV_per_atom": 17, "magnetic_order": "none"}, "notes_on_the_results": {"notes": ["ε∞ is 2.70 and ε₀ is 8.04, and 1/ε∞ − 1/ε₀, as a mean over directions, is 0.246. The longitudinal polar modes that screen most lie between 16 and 137 meV. One mean stands for them only roughly.", "Electrons, at Γ: the conductivity mass is 0.52, and α uses ⟨√m⟩² = 0.51. Summed over the polar modes, α is 3.29, and with a mean phonon of 46 meV the length √(ħ/2mω) is 12.7 Å. The polaron is bound by 158 meV, and its mass is 1.1.", "Holes, at the zone-boundary point k = (0, 0, 0.5): the conductivity mass is 6.6, and α uses ⟨√m⟩² = 6.1, over 2 bands. Summed over the polar modes, α is 11.41, and with a mean phonon of 45 meV the length √(ħ/2mω) is 3.7 Å. The polaron is bound by 759 meV, and its mass is 2000. With the band's anisotropy, the coupling adds to the polaron's mass, to first order, as α = 14.78 would in a round band. The bands' mixing, which is left out, would make the polaron heavier. By direction and band, the masses run from about 1.3 to 43 or more, so one mass stands for them only roughly. The polaron's binding and mass are unsure, since so strongly coupled a carrier may well trap itself and hop, which a large polaron's model doesn't describe. None of these numbers for the holes counts as a value, since in some directions their band turns back short of the energy at which its mass is fitted, so that the fitted masses jump from one direction to the next.", "Each band within 0.12 eV of an edge is calculated out to 0.4 Å⁻¹ from it, and interpolated smoothly between the calculated directions. The conductivity mass is from the carriers' mean squared speed in those bands, by Boltzmann's weights. Their kT is set to two fifths of the phonons' energy, so that a parabolic band's current would be carried at that energy.", "For the coupling and the range of masses, a band is taken as a parabola in each direction, which understates α and the polaron's mass where it flattens further out. Where it doesn't reach the phonons' energy, the parabola is fitted where it comes nearest to that, and is rough. In the coupling, a split-off band counts by its Boltzmann factor at 300 K, or is left out if it's over 0.04 eV away and flat in some direction. A polaron's mass is the conductivity mass times the factor that Feynman's whole solution gives for the ellipsoid that best fits its band."]}, "run_times": {"this_property": ["r²SCAN DFPT Γ-point phonons, permittivity and Born charges with their ground state (32 atoms, 20 k-points, further k-points of its own for the field's response): 71 s on 16 vCPUs (AMD EPYC).", "r²SCAN single point with band energies, 2 runs (32 atoms, 20 k-points, bands at 105 k-points): 75 s each on 16 vCPUs (Intel Xeon).", "Together these used 59 vCPU-minutes."]}}